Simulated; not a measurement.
{"material": "amorphous SiO₂/largely crystalline HfO₂ with an oxide layer of 75% Ho and 25% Nb", "family": "dipole layers between amorphous silica and largely crystalline hafnia", "design": {"dopant": "Nb", "codopant": "Ho", "share": 75}, "added_cations_1e14_per_cm2": {"Ho": 5.44, "Nb": 1.81}, "method": "Learned potentials made this structure. NEP89 quenched the two films, and PET-MAD relaxed them, and then, with every mass set to 25 u, melted the middle of the stack at 5000 K, held it at 3200 K for 4.5 ps, cooled it to 1400 K in 9 ps and then to 100 K, and relaxed it. r²SCAN in our DFT code at 500 eV (PAW, Γ point, dipole correction) then relaxed it for up to 12 steps, towards 0.12 eV/Å. Atoms tagged 0 stayed where the potentials put them, and those tagged 2 moved as one body. The undoped stacks' and crystalline oxides' values were calculated beforehand in our DFT code, with the same PAW files. A threshold shift is the vacuum step of a blank, which is the same stack with a layer of HfO₂, less this stack's. The learned potential is poor for open 4f shells, so it melted Y in place of Ho, and only the DFT relaxation tells the two apart. There Ho is trivalent, with its 4f electrons held in the core, so their levels are left out of the gap.", "check_against_measurements": "This method missed its check: for six elements, differences between mean shifts were 0.32 V off, where 0.25 was allowed and predicting no change gives 0.44. That supports a large change's direction, and not its size. The other quantities are unchecked. No measured shift was compared for Ho. No measured shift was compared for Nb.", "limits": "There is no silicon channel, gate metal or fixed charge, and the layer was put at the interface by hand. The potentials have no explicit long-range electrostatics. PET-MAD's energies favour large dipoles more than r²SCAN's do, so it probably exaggerates differences between layers. The slab's free faces can set its gap. The melt's height is fixed by an assumed volume for each oxide, which the added thickness mostly repeats.", "note": "This is one small glass. Its step scatters from glass to glass by 0.6 to 1.2 V, depending on the layer, so only the mean of many is a prediction. A state's shares are as our DFT code divides it among the atoms, and another division would give other shares.", "caution": "Some of these results are doubtful; see the notes after them.", "zero_of_the_shifts": "The blank only adds HfO₂ to HfO₂, which should shift nothing, yet its vacuum step lies 0.26 ± 0.05 V from that of the stack with no layer, for an unknown cause. So the zero of these shifts is unsure by about that much, and those from the blank were mostly more negative than the measured ones.", "threshold_shift_of_all_cells_V": {"mean": -0.393, "standard_error": 0.077, "cells": 127, "mean_from_the_stack_with_no_layer": -0.137}, "r2SCAN": {"vacuum_step_hafnia_less_silica_eV": -2.301, "slab_gap_eV": 2.928, "highest_filled_state_shares": {"Si": 0.02, "O": 0.95, "Hf": 0.0, "Ho": 0.03, "Nb": 0.0}, "lowest_empty_state_shares": {"Si": 0.0, "O": 0.42, "Hf": 0.57, "Ho": 0.0, "Nb": 0.0}, "threshold_shift_V": 1.141, "largest_force_left_eV_per_angstrom": 0.118, "dopants": {"Ho": {"effective_coordination_number": 4.59, "oxygen_bond_angstrom": 2.213, "share_of_its_oxygens_on_Si": 0.5, "share_of_its_oxygens_on_Hf": 0.42}, "Nb": {"effective_coordination_number": 4.15, "oxygen_bond_angstrom": 1.907, "share_of_its_oxygens_on_Si": 0.1, "share_of_its_oxygens_on_Hf": 0.7}}, "Si_O_Si_bridges": 41, "oxygens_on_one_Si": 14, "O_O_bonds": 0}, "structure_from_the_learned_potentials": {"cell_angstrom": [10.5, 10.5, 30.0], "elements": "Si Si O O Si O Si O Si Si O O O O O O Si O O Si O O Si O O O O O Si O O O O Si O O Si Si O O Si O Si Si O O Si Si O O O O O O Si O O O O O O O Si O O Si O Si Si O O Si O O O O O O Hf O Hf O O O Hf O O O O O O O Hf O O Hf O O O Hf O Hf Hf Hf Hf O Hf O Hf Hf O Hf O O O O O Hf O O Hf Hf O O Hf Hf O O O O O O O O O Hf Hf O O O Hf O Hf Hf O O O O Ho O Ho O O O Nb Ho O Ho O Ho Ho O Nb O O O", "tags": "0101000011100001110111100100111111100110000111000101011000111001111011102221111221112111112212221111212212212112212121122121211112111222112111121111111111111111111111", "positions_angstrom": [[4.026, 0.804, 6.353], [0.163, 5.078, 16.757], [7.85, 9.579, 5.507], [7.376, 6.583, 10.314], [6.425, 9.243, 6.265], [7.815, 1.216, 8.721], [9.622, 6.257, 6.182], [5.628, 2.714, 9.001], [4.498, 8.21, 10.692], [2.152, 2.649, 10.701], [1.467, 5.974, 11.932], [0.784, 2.546, 5.662], [5.471, 4.987, 5.714], [0.204, 5.222, 5.482], [9.85, 6.064, 7.801], [5.207, 7.699, 9.325], [7.05, 2.152, 9.877], [1.984, 10.084, 9.901], [6.724, 6.075, 7.774], [6.171, 6.38, 9.246], [10.09, 4.742, 9.909], [3.352, 3.76, 10.455], [9.689, 3.775, 11.132], [9.876, 7.841, 5.836], [8.093, 5.905, 5.673], [4.358, 9.805, 10.903], [2.8, 4.302, 5.602], [1.184, 4.244, 7.675], [6.996, 6.9, 11.859], [6.439, 1.42, 11.188], [1.512, 6.352, 9.273], [2.074, 2.11, 9.19], [1.031, 4.161, 17.806], [4.549, 3.92, 9.332], [5.367, 5.166, 9.96], [3.598, 0.368, 7.887], [8.024, 10.09, 8.631], [1.496, 7.033, 10.751], [5.442, 7.564, 11.908], [4.524, 2.376, 6.197], [1.084, 0.961, 5.966], [5.212, 10.276, 5.881], [9.383, 9.387, 6.077], [9.376, 8.904, 11.371], [9.425, 4.492, 12.567], [3.356, 3.991, 13.622], [1.238, 4.073, 6.063], [2.177, 0.593, 8.676], [4.113, 4.438, 7.854], [4.75, 1.723, 13.242], [6.049, 7.687, 5.866], [3.013, 7.632, 10.821], [2.629, 0.649, 5.485], [8.486, 9.517, 10.12], [6.3, 1.414, 12.848], [6.734, 9.429, 7.867], [9.28, 9.691, 7.682], [1.032, 0.646, 7.553], [8.305, 3.058, 10.502], [0.652, 2.946, 11.279], [9.759, 9.866, 12.625], [10.432, 10.447, 5.384], [4.257, 4.004, 6.297], [6.706, 10.485, 13.467], [6.77, 5.779, 12.975], [2.844, 10.33, 11.3], [9.884, 0.629, 18.7], [0.467, 5.274, 8.695], [3.66, 2.502, 14.168], [8.212, 7.948, 12.223], [2.774, 1.432, 11.565], [6.55, 6.152, 6.18], [5.55, 9.742, 23.804], [8.016, 8.323, 22.461], [3.001, 9.866, 23.917], [7.394, 1.488, 18.753], [2.048, 6.072, 20.126], [0.032, 1.22, 21.765], [4.375, 5.271, 19.88], [0.024, 9.893, 23.96], [9.852, 1.319, 23.607], [2.613, 6.819, 14.468], [0.112, 8.156, 21.785], [7.221, 3.404, 16.562], [9.619, 4.656, 23.474], [9.298, 5.728, 17.433], [7.955, 9.87, 20.299], [4.625, 7.155, 19.374], [3.923, 3.094, 20.268], [0.354, 4.722, 21.865], [3.112, 6.523, 23.845], [8.04, 4.471, 22.29], [2.799, 2.914, 18.552], [0.616, 2.982, 23.754], [8.485, 6.349, 23.935], [6.772, 9.927, 22.234], [0.995, 6.511, 16.634], [4.884, 0.086, 19.616], [6.156, 4.166, 19.391], [2.643, 7.881, 16.17], [5.58, 1.267, 21.998], [3.876, 8.939, 19.937], [4.255, 8.205, 23.356], [1.945, 2.978, 22.228], [9.729, 7.862, 16.692], [2.768, 8.232, 21.941], [1.657, 9.929, 22.311], [0.897, 9.154, 16.485], [4.307, 1.019, 23.608], [8.998, 1.86, 20.095], [10.333, 8.48, 18.765], [9.677, 7.998, 23.512], [0.425, 6.408, 23.816], [5.275, 8.58, 21.607], [2.846, 4.77, 22.0], [6.511, 5.81, 17.583], [5.833, 1.709, 24.616], [5.698, 2.025, 19.947], [2.261, 1.162, 17.76], [8.703, 2.928, 24.316], [6.981, 6.297, 22.418], [7.863, 5.264, 19.032], [8.091, 0.839, 22.886], [9.194, 3.689, 19.4], [4.375, 4.906, 23.51], [0.524, 4.826, 19.748], [6.126, 9.616, 17.262], [1.94, 9.855, 20.266], [4.584, 7.343, 16.316], [3.531, 2.983, 23.679], [7.403, 2.415, 21.096], [9.579, 6.154, 20.007], [8.839, 9.759, 16.337], [5.604, 6.735, 23.792], [2.785, 1.114, 22.087], [1.739, 6.433, 22.247], [7.944, 10.194, 18.086], [9.917, 7.608, 14.71], [6.063, 4.262, 24.296], [1.41, 3.01, 20.144], [1.127, 10.054, 18.39], [7.299, 6.703, 20.452], [8.958, 8.054, 20.189], [6.892, 2.776, 23.376], [3.191, 9.604, 15.366], [3.82, 4.619, 17.994], [2.247, 9.562, 12.542], [0.151, 8.012, 10.882], [0.613, 5.92, 13.819], [4.402, 2.516, 15.682], [4.225, 0.356, 16.888], [7.968, 8.023, 18.253], [7.371, 7.579, 15.546], [10.242, 4.488, 15.33], [5.509, 3.872, 16.764], [7.867, 4.308, 14.308], [5.334, 5.206, 21.759], [4.358, 5.822, 13.56], [4.801, 2.23, 18.026], [1.412, 10.32, 14.255], [8.215, 9.241, 14.16], [3.047, 9.022, 18.044], [6.266, 7.607, 16.978], [2.299, 1.676, 14.432], [7.231, 2.577, 13.477], [5.521, 4.874, 15.192]]}, "structure_after_r2SCAN": {"cell_angstrom": [10.5, 10.5, 30.0], "elements": "Si Si O O Si O Si O Si Si O O O O O O Si O O Si O O Si O O O O O Si O O O O Si O O Si Si O O Si O Si Si O O Si Si O O O O O O Si O O O O O O O Si O O Si O Si Si O O Si O O O O O O Hf O Hf O O O Hf O O O O O O O Hf O O Hf O O O Hf O Hf Hf Hf Hf O Hf O Hf Hf O Hf O O O O O Hf O O Hf Hf O O Hf Hf O O O O O O O O O Hf Hf O O O Hf O Hf Hf O O O O Ho O Ho O O O Nb Ho O Ho O Ho Ho O Nb O O O", "tags": "0101000011100001110111100100111111100110000111000101011000111001111011102221111221112111112212221111212212212112212121122121211112111222112111121111111111111111111111", "positions_angstrom": [[4.026, 0.804, 6.353], [0.26, 4.85, 16.523], [7.85, 9.579, 5.507], [7.399, 6.541, 10.264], [6.425, 9.243, 6.265], [7.815, 1.216, 8.721], [9.622, 6.257, 6.182], [5.628, 2.714, 9.001], [4.519, 8.179, 10.705], [2.15, 2.637, 10.692], [1.46, 5.834, 11.782], [0.784, 2.546, 5.662], [5.471, 4.987, 5.714], [0.204, 5.222, 5.482], [9.85, 6.064, 7.801], [5.215, 7.696, 9.323], [7.032, 2.136, 9.852], [1.996, 10.058, 9.88], [6.724, 6.075, 7.774], [6.162, 6.37, 9.232], [10.091, 4.72, 9.888], [3.358, 3.74, 10.45], [9.68, 3.731, 11.08], [9.876, 7.841, 5.836], [8.093, 5.905, 5.673], [4.358, 9.767, 10.932], [2.8, 4.302, 5.602], [1.184, 4.244, 7.675], [7.036, 6.84, 11.808], [6.436, 1.332, 11.123], [1.531, 6.366, 9.207], [2.07, 2.107, 9.183], [1.145, 3.916, 17.54], [4.546, 3.914, 9.323], [5.349, 5.168, 9.967], [3.598, 0.368, 7.887], [8.024, 10.09, 8.631], [1.532, 6.988, 10.702], [5.499, 7.527, 11.887], [4.524, 2.376, 6.197], [1.084, 0.961, 5.966], [5.212, 10.276, 5.881], [9.383, 9.387, 6.077], [9.414, 8.856, 11.32], [9.428, 4.457, 12.511], [3.358, 3.81, 13.437], [1.238, 4.073, 6.063], [2.177, 0.593, 8.676], [4.113, 4.438, 7.854], [4.74, 1.512, 13.17], [6.049, 7.687, 5.866], [3.054, 7.556, 10.85], [2.629, 0.649, 5.485], [8.503, 9.501, 10.112], [6.305, 1.294, 12.771], [6.734, 9.429, 7.867], [9.28, 9.691, 7.682], [1.032, 0.646, 7.553], [8.277, 3.046, 10.487], [0.633, 2.899, 11.248], [9.779, 9.805, 12.599], [10.432, 10.447, 5.384], [4.257, 4.004, 6.297], [6.756, 10.385, 13.4], [6.798, 5.677, 12.876], [2.841, 10.304, 11.28], [9.984, 0.37, 18.45], [0.467, 5.274, 8.695], [3.619, 2.329, 14.018], [8.267, 7.87, 12.161], [2.763, 1.406, 11.542], [6.55, 6.152, 6.18], [5.669, 9.495, 23.52], [8.134, 8.076, 22.178], [3.119, 9.619, 23.634], [7.49, 1.269, 18.497], [2.142, 5.81, 19.847], [0.148, 0.975, 21.488], [4.434, 5.027, 19.638], [0.142, 9.646, 23.676], [9.97, 1.072, 23.324], [2.692, 6.627, 14.221], [0.237, 7.906, 21.515], [7.289, 3.248, 16.355], [9.737, 4.41, 23.191], [9.431, 5.503, 17.268], [8.07, 9.65, 20.045], [4.703, 6.907, 19.119], [3.994, 2.85, 20.009], [0.478, 4.466, 21.588], [3.23, 6.276, 23.561], [8.158, 4.224, 22.007], [2.883, 2.666, 18.274], [0.734, 2.735, 23.47], [8.603, 6.102, 23.651], [6.89, 9.68, 21.95], [1.082, 6.28, 16.363], [5.011, -0.165, 19.354], [6.222, 3.919, 19.121], [2.73, 7.699, 15.881], [5.698, 1.02, 21.715], [3.985, 8.701, 19.659], [4.373, 7.958, 23.072], [2.063, 2.731, 21.944], [9.809, 7.636, 16.474], [2.886, 7.985, 21.658], [1.775, 9.682, 22.027], [0.973, 8.934, 16.267], [4.425, 0.772, 23.324], [9.093, 1.603, 19.829], [10.459, 8.208, 18.545], [9.796, 7.751, 23.228], [0.543, 6.162, 23.532], [5.39, 8.332, 21.332], [2.964, 4.523, 21.717], [6.607, 5.609, 17.366], [5.951, 1.462, 24.332], [5.795, 1.801, 19.682], [2.359, 0.904, 17.524], [8.821, 2.682, 24.032], [7.099, 6.05, 22.134], [7.938, 4.994, 18.796], [8.209, 0.592, 22.603], [9.293, 3.431, 19.126], [4.493, 4.659, 23.226], [0.593, 4.576, 19.474], [6.21, 9.398, 16.988], [2.059, 9.613, 20.002], [4.682, 7.166, 16.016], [3.65, 2.736, 23.395], [7.508, 2.198, 20.826], [9.648, 5.893, 19.831], [8.952, 9.568, 16.132], [5.722, 6.488, 23.508], [2.903, 0.867, 21.803], [1.857, 6.186, 21.963], [8.002, 9.969, 17.841], [9.993, 7.432, 14.509], [6.182, 4.015, 24.012], [1.501, 2.77, 19.868], [1.217, 9.806, 18.147], [7.366, 6.465, 20.168], [9.055, 7.802, 19.927], [7.011, 2.529, 23.093], [3.21, 9.448, 15.13], [3.913, 4.391, 17.757], [2.195, 9.51, 12.476], [0.2, 7.979, 10.855], [0.643, 5.758, 13.659], [4.343, 2.364, 15.538], [4.294, 0.12, 16.638], [8.073, 7.819, 18.003], [7.499, 7.35, 15.344], [10.27, 4.273, 15.121], [5.555, 3.659, 16.55], [7.895, 4.207, 14.173], [5.456, 4.936, 21.485], [4.4, 5.606, 13.345], [4.894, 1.978, 17.792], [1.336, 10.208, 14.17], [8.252, 9.126, 14.05], [3.168, 8.805, 17.775], [6.344, 7.38, 16.736], [2.242, 1.549, 14.318], [7.198, 2.494, 13.376], [5.527, 4.674, 14.998]]}, "notes_on_the_results": {"known_limit": "Where our DFT code holds a lanthanide's 4f shell in the core, it uses pslibrary's PAW files with an added f projector. That projector was set by agreement with VASP, so a repeat in VASP isn't wholly independent. "}, "run_times": ["melt and quench of 2 cells with the learned potential PET-MAD, 64 runs (166 atoms): 2,017 to 4,886 s each on 4 vCPUs (AMD EPYC, Intel Xeon).", "r²SCAN relaxation in our DFT code, 128 runs (166 atoms): 128 to 1,450 s each on 16 vCPUs (AMD EPYC, Intel Xeon).", "HSE06 single point in our DFT code, 4 runs (166 atoms): 413 to 630 s each on 16 vCPUs (AMD EPYC)."]}